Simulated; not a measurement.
{"formula": "Lu2MoO6", "space_group": "C2/c", "property": "band gap under pressure", "method": {"name": "r²SCAN, from cells of slightly less and more volume with the shape and atoms relaxed, at 0 K", "program": "dft", "known_error": "In our tests of r²SCAN on nine mostly stiff crystals without moments, the gap's dE/d ln V was on average 1.0 eV from the measured one and its dE/dP 7 meV per GPa, though a soft crystal's error per GPa can be many times that."}, "notes": ["The remaining notes are on the crystal's structure and ground state.", "The gap in r²SCAN is typically 20 to 30% too narrow, by our tests."], "caution": "The crystal's structure or ground state is in some doubt; see the notes after the results.", "values": {"gap_slope_with_pressure_meV_per_GPa": -29.2, "gap_slope_with_log_volume_eV": 3.99, "least_direct_gap_slope_with_log_volume_eV": 4.04, "hydrostatic_bulk_modulus_GPa": 137}, "structure": {"cell": {"a": 16.21, "b": 10.865, "c": 5.258, "beta": 108.73}, "sites": [["Lu", "4e", 0, 0.1055, 0.25], ["Lu", "4e", 0, 0.638, 0.25], ["Lu", "8f", 0.1663, 0.1164, 0.8761], ["Mo", "8f", 0.1553, 0.3616, 0.4375], ["O", "8f", 0.0706, 0.2338, 0.58], ["O", "8f", 0.0795, 0.4705, 0.487], ["O", "8f", 0.0913, 0.0207, 0.0793], ["O", "8f", 0.1065, 0.2809, 0.1261], ["O", "8f", 0.2281, 0.2961, 0.7456], ["O", "8f", 0.2384, 0.4493, 0.3623]], "relaxed_in": "r²SCAN", "starting_structure": "a calculated one from the Materials Project"}, "ground_state": {"method": "r²SCAN", "program": "dft", "energy_above_hull_meV_per_atom": 0, "band_gap_eV": 2.05, "magnetic_order": "none"}, "notes_on_the_results": {"notes": ["With 2% less and more volume (steps of 0.02 in ln V), and the shape and atoms relaxed, the pressure changes by +2.87 and −2.59 GPa, which is a bulk modulus of 137 GPa. Each 1% of volume changes a by 0.37%, b by 0.37% and c by 0.32%, and the angles too.", "The r²SCAN gap changes by −78 meV when squeezed and by +82 meV when stretched, so dE/d ln V is 3.99 eV and dE/dP is −29.2 meV per GPa.", "The least direct gap changes by −79 meV when squeezed and by +82 meV when stretched, so its dE/d ln V is 4.04 eV and its dE/dP is −29.6 meV per GPa.", "The remaining notes are on the crystal's structure and ground state.", "Learned potentials relaxed some other structures of this formula and put them higher, and DFT didn't calculate them, so one may still be lower."]}, "run_times": {"this_property": ["r²SCAN relaxation in a fixed cell, 7 runs (36 atoms, 105 k-points): from 39 s (4 steps) to 93 s (7 steps) on 16 vCPUs (AMD EPYC), summing to 7.6 min.", "r²SCAN single point with band energies, 3 runs (36 atoms, bands at 51 k-points): from 22 s to 24 s (both of those: 30 k-points) on 16 vCPUs (AMD EPYC), summing to 69 s.", "Together these used 2.3 vCPU-hours."]}}